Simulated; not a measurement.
{"formula": "FrBrCl3", "space_group": "P1", "property": "spin–orbit splittings at the band edges", "method": {"name": "r²SCAN with spin–orbit coupling", "program": "dft", "known_error": "In our tests on 11 semiconductors with no atom heavier than tellurium, r²SCAN's split-off energies were typically 5% under the measured ones (in Carrier and Wei, arXiv:cond-mat/0403409), while its gaps are usually too narrow, and its spin splittings have had only one test against measurement (Sakano et al., arXiv:1205.3005)."}, "notes": ["The bands, and so the gap, were made self-consistent with spin–orbit coupling, with no atom moved.", "Coordinates of k are in the reciprocal axes of the conventional cell.", "The remaining notes are on the crystal's structure and ground state.", "Nearly all the compounds of Fr from which the hull is built are copies of like elements' compounds, so a missing competing phase is likelier than usual.", "The gap of a halide in r²SCAN+rVV10 is typically 25 to 35% too narrow, by our tests."], "structure": {"cell": {"a": 5.451, "b": 7.295, "c": 9.28, "alpha": 83.1, "beta": 91.35, "gamma": 75.03}, "sites": [["Fr", "1a", 0, 0, 0], ["Fr", "1a", 0.4852, 0.5966, 0.518], ["Br", "1a", 0.2244, 0.2987, 0.2644], ["Br", "1a", 0.4963, 0.0795, 0.6776], ["Cl", "1a", 0.1101, 0.3118, 0.6926], ["Cl", "1a", 0.5027, 0.9864, 0.247], ["Cl", "1a", 0.4959, 0.4764, 0.0458], ["Cl", "1a", 0.6869, 0.6148, 0.8961], ["Cl", "1a", 0.9013, 0.8327, 0.6717], ["Cl", "1a", 0.9652, 0.6147, 0.2754]], "relaxed_in": "r²SCAN+rVV10", "starting_structure": "a guess, made by putting other elements into another crystal's structure, with its cell estimated from like compounds, by learned potentials and a fit to DFT's volumes"}, "values": {"r²SCAN_gap_without_the_coupling_eV": 2.63, "r²SCAN_gap_with_the_coupling_eV": 2.56, "valence_top_at": "near k = (0.49, 0.5, −0.33)", "conduction_bottom_at": "near k = (−0.26, 0.24, 0.39)", "valence_spin_splitting_meV": 7, "valence_spin_splitting_coefficient_α_eV_Å": 0.07, "conduction_spin_splitting_meV": 19}, "ground_state": {"method": "r²SCAN+rVV10", "program": "dft", "energy_above_hull_meV_per_atom": 28, "magnetic_order": "none"}, "notes_on_the_results": {"notes": ["Without the coupling, neither edge is a threefold level that lies clear of the other bands, so no split-off energy is given.", "Spins at the valence edge: the band's two branches lie 6.6 meV apart. The edge lies 0.114 Å⁻¹ from the zone-boundary point k = (0.5, 0.5, 0.5), where time reversal makes them meet, and 2.3 meV higher than the band there. Near that point they part by 2αk, with a linear coefficient α of 0.07 eV Å roughly along [3 −1 0], under 0.05 roughly along [1 −3 3], and next to nothing at right angles to both. The spins turn the opposite way to k as k goes round the point, in Dresselhaus's pattern. Their component along any one axis makes up at most 89% of their squared length, with each direction of k weighted by its splitting squared. But the spin–orbit field that splits the branches keeps less to one axis than the spins do, since they follow it more fully along some axes than along others. The field's share, which is the largest α² over the sum of α² along α's three principal axes, is 77%, and counts as the overall share. Rashba's pattern makes up 4% of the spins' squared length, with the same weights.", "Spins at the conduction edge: the band's two branches lie 19 meV apart, with their spins roughly along [3 1 2]. The edge is a valley away from the k-points at which time reversal makes them meet, so it has no linear coefficient. Of such points the band comes nearest to the edge at the zone-boundary point k = (0, 0.5, 0.5), 7.9 meV higher, near which its branches part by 2αk, with α of 0.11 eV Å roughly along [2 −1 −1] and next to nothing across it."]}, "run_times": {"this_property": ["r²SCAN single point (10 atoms, 32 k-points): 25 s on 4 vCPUs (Intel Xeon).", "r²SCAN single point (10 atoms, 120 k-points): 25 s on 16 vCPUs (Intel Xeon).", "r²SCAN single point with band energies, 2 runs (10 atoms, 32 k-points): 26 s (bands at 78 k-points) and 44 s (bands at 112 k-points) on 16 vCPUs (Intel Xeon).", "r²SCAN+SOC single point with band energies (10 atoms, 32 k-points, with a search for the band edges over many further k-points): 13 min on 16 vCPUs (Intel Xeon).", "Together these used 4.0 vCPU-hours."]}}